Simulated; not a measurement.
{"film": "amorphous In–Ga–Zn oxide (In:Ga:Zn = 4:2:3)", "defect": "none", "method": "Plane-wave PAW DFT in VASP 6.6.1, with the potentials In_d, Ga_d_GW, Zn, O and H, at 450 eV, in a periodic amorphous cell of about 72 metal atoms, made self-consistent at the one k-point (¼, ¼, ¼). Each run begins with a rough one in PBEsol, which in a charged cell gives a BRMIX warning, as it starts from neutral atoms. Every run is a single point at a structure that r²SCAN relaxed in our DFT code, in a cell that a learned potential had quenched. The O K edge is the absorption of X-rays by one O's 1s electron, in the dipole approximation, as the mean of three polarisations. The cell is made self-consistent, without spin, with a whole 1s electron or half of one taken from that O and from the cell, in the meta-GGA r²SCAN or LAK. With that density held, the empty levels are found at four special k-points. A line's energy is its level, plus the cost in total energy of the whole hole in the same functional, plus one constant for each method, which puts crystalline ZnO's highest peak at 537.6 eV, the median of seven published spectra, which span 1.1 eV. Lines are Gaussians, 1 eV wide at half height, and there are no vibrations or excitations of a second electron. Everything is for 528 to 548 eV. The edge is where the cross-section first reaches 0.25 Mb, the mean energy is weighted by it, and a peak is a maximum that stands out by 3% of the highest. An initial-state shift is the depth of r²SCAN's 1s level with no hole, less the mean in the perfect cell. The O were drawn at random. In, Ga and Zn count as bonded to O within 2.65, 2.35 and 2.5 Å, and to H within 2.45, 2.2 and 2.25, and H to O within 1.3.", "film's_making": "The film is modelled by 6 cubic, periodic and stoichiometric cells of 168 atoms, with no surface and no hydrogen of their own. A learned potential cooled each from a melt, at 10 K/ps from 1,900 to 700 K, at no pressure. 2 more of this film's cells were dropped for beginning to crystallise. r²SCAN relaxed the cells to zero pressure, though a cube keeps a shear stress of about 1 GPa, and aged them: it put a vacancy (neutral, and +2) or a proton at each O, or a hydride beside each metal atom, relaxed, undid that and relaxed again, and kept any form that was over 0.04 eV lower with no O–O or metal–metal bond. A wider search can still find lower ones. A sputtered or ALD film isn't made so, and its structure may differ.", "known_errors": "At three sites in r²SCAN with a whole hole, a 3×3×3 mesh in place of the four k-points changed the cross-section by 1% on average, and moved the edge and peaks by at most 0.1 eV, though a faint peak can come or go. No larger cell was tried, and no second code has repeated a spectrum.", "lab_check": "Six measured peaks of crystalline β-Ga₂O₃, In₂O₃ and Mg(OH)₂ were compared with our nearest ones. On the scale that we had fixed beforehand, from the highest peaks of ZnO and MgO, r²SCAN's with a whole hole were 1.0 eV off on average, or 30% of the peaks' spacing, which misses our bar of 15%. That matched different peaks of MgO, so after seeing the spectra we set the scale here on ZnO alone. On it the miss is 0.5 eV (15%) with a whole hole in either functional, which is no fresh test. Half a hole does as well on the oxides, but gives no separate first peak in the hydroxide. The heights weren't checked, and we found no measured spectrum of a film like these or of a defect.", "series": "O K edges: perfect cells of amorphous In–Ga–Zn oxide (In:Ga:Zn = 4:2:3)", "cell": {"name": "cell 4", "atoms": "In32 Ga16 Zn24 O96", "side_Å": 12.96, "film's_density_g/cm³": 6.04}, "atoms": [{"O": "atom 119", "neighbours_(and_how_many_O_each_metal_has)": "Zn at 1.99 Å (4 O), In at 2.20 Å (5 O), In at 2.21 Å (6 O), In at 2.28 Å (6 O)", "initial-state_shift_in_r²SCAN_eV": -0.18, "cross-section_in_Mb_at_every_0.5_eV_from_528_eV": {"r²SCAN, whole hole": "0.00 0.00 0.00 0.00 0.01 0.03 0.10 0.29 0.60 0.84 0.88 0.75 0.65 0.64 0.66 0.67 0.63 0.77 0.98 1.04 0.89 0.64 0.51 0.50 0.54 0.49 0.43 0.41 0.42 0.42 0.37 0.33 0.33 0.32 0.32 0.34 0.32 0.30 0.30 0.31 0.30"}, "peaks_in_eV_(and_Mb)": {"r²SCAN, whole hole": "532.8 (0.89), 535.2 (0.68), 537.4 (1.05), 540.0 (0.54)", "r²SCAN, half a hole": "533.0 (0.92), 535.1 (0.78), 537.4 (1.25)", "LAK, whole hole": "532.7 (0.88), 537.3 (1.02), 540.0 (0.52)"}, "edge_eV": {"r²SCAN, whole hole": 531.42, "r²SCAN, half a hole": 531.21, "LAK, whole hole": 531.35}, "mean_energy_eV": {"r²SCAN, whole hole": 538.21, "r²SCAN, half a hole": 538.33, "LAK, whole hole": 538.17}}, {"O": "atom 104", "neighbours_(and_how_many_O_each_metal_has)": "Zn at 1.93 Å (4 O), Zn at 1.96 Å (5 O), In at 2.12 Å (5 O), Zn at 2.32 Å (5 O)", "initial-state_shift_in_r²SCAN_eV": -0.54, "cross-section_in_Mb_at_every_0.5_eV_from_528_eV": {"r²SCAN, whole hole": "0.00 0.00 0.00 0.00 0.01 0.05 0.14 0.26 0.36 0.45 0.55 0.69 0.81 0.81 0.77 0.81 0.96 1.00 0.80 0.68 0.65 0.67 0.71 0.69 0.61 0.55 0.56 0.58 0.53 0.48 0.44 0.35 0.26 0.22 0.22 0.24 0.26 0.29 0.33 0.35 0.36"}, "peaks_in_eV_(and_Mb)": {"r²SCAN, whole hole": "534.2 (0.83), 536.3 (1.02), 539.1 (0.71), 541.4 (0.59)", "r²SCAN, half a hole": "536.2 (1.09), 538.9 (0.92)", "LAK, whole hole": "534.2 (0.81), 536.2 (0.98), 539.2 (0.69), 541.4 (0.56)"}, "edge_eV": {"r²SCAN, whole hole": 531.44, "r²SCAN, half a hole": 531.28, "LAK, whole hole": 531.41}, "mean_energy_eV": {"r²SCAN, whole hole": 538.39, "r²SCAN, half a hole": 538.64, "LAK, whole hole": 538.36}}, {"O": "atom 144", "neighbours_(and_how_many_O_each_metal_has)": "Ga at 1.84 Å (4 O), Ga at 1.86 Å (4 O), Ga at 1.94 Å (5 O)", "initial-state_shift_in_r²SCAN_eV": 0.34, "cross-section_in_Mb_at_every_0.5_eV_from_528_eV": {"r²SCAN, whole hole": "0.00 0.00 0.00 0.00 0.00 0.00 0.01 0.02 0.06 0.15 0.30 0.46 0.58 0.72 0.92 1.17 1.22 1.08 1.04 1.06 0.95 0.79 0.67 0.63 0.65 0.67 0.60 0.53 0.54 0.53 0.45 0.41 0.39 0.37 0.35 0.34 0.34 0.32 0.28 0.26 0.24"}, "peaks_in_eV_(and_Mb)": {"r²SCAN, whole hole": "535.8 (1.23), 540.4 (0.67)", "r²SCAN, half a hole": "537.3 (1.26), 540.1 (0.96)", "LAK, whole hole": "535.8 (1.25), 540.5 (0.64)"}, "edge_eV": {"r²SCAN, whole hole": 532.85, "r²SCAN, half a hole": 532.86, "LAK, whole hole": 532.85}, "mean_energy_eV": {"r²SCAN, whole hole": 538.95, "r²SCAN, half a hole": 539.45, "LAK, whole hole": 538.94}}, {"O": "atom 98", "neighbours_(and_how_many_O_each_metal_has)": "Zn at 2.00 Å (4 O), Zn at 2.04 Å (4 O), Zn at 2.05 Å (4 O), In at 2.11 Å (4 O)", "initial-state_shift_in_r²SCAN_eV": 0.32, "cross-section_in_Mb_at_every_0.5_eV_from_528_eV": {"r²SCAN, whole hole": "0.00 0.00 0.00 0.00 0.00 0.03 0.10 0.23 0.45 0.64 0.66 0.56 0.57 0.67 0.79 0.90 0.92 0.93 0.97 1.04 1.06 0.89 0.67 0.54 0.50 0.44 0.39 0.40 0.42 0.40 0.37 0.34 0.31 0.29 0.30 0.31 0.30 0.26 0.25 0.26 0.29"}, "peaks_in_eV_(and_Mb)": {"r²SCAN, whole hole": "532.8 (0.68), 537.8 (1.07)", "r²SCAN, half a hole": "532.6 (0.66), 537.9 (1.31)", "LAK, whole hole": "532.6 (0.67), 537.7 (1.03), 542.1 (0.42)"}, "edge_eV": {"r²SCAN, whole hole": 531.55, "r²SCAN, half a hole": 531.37, "LAK, whole hole": 531.45}, "mean_energy_eV": {"r²SCAN, whole hole": 538.24, "r²SCAN, half a hole": 538.51, "LAK, whole hole": 538.18}}, {"O": "atom 116", "neighbours_(and_how_many_O_each_metal_has)": "Ga at 1.81 Å (4 O), Zn at 2.05 Å (4 O), In at 2.14 Å (6 O)", "initial-state_shift_in_r²SCAN_eV": -0.24, "cross-section_in_Mb_at_every_0.5_eV_from_528_eV": {"r²SCAN, whole hole": "0.00 0.00 0.00 0.00 0.00 0.02 0.06 0.14 0.29 0.51 0.75 0.94 1.07 1.02 0.85 0.73 0.72 0.79 0.78 0.71 0.70 0.66 0.55 0.48 0.49 0.52 0.53 0.48 0.42 0.41 0.44 0.45 0.38 0.29 0.24 0.25 0.27 0.32 0.37 0.36 0.35"}, "peaks_in_eV_(and_Mb)": {"r²SCAN, whole hole": "534.1 (1.07), 536.7 (0.80), 540.9 (0.53), 543.3 (0.46)", "r²SCAN, half a hole": "534.4 (1.07), 537.9 (0.94), 543.0 (0.60)", "LAK, whole hole": "534.1 (1.07), 536.6 (0.76), 540.9 (0.50), 543.4 (0.45)"}, "edge_eV": {"r²SCAN, whole hole": 531.9, "r²SCAN, half a hole": 531.87, "LAK, whole hole": 531.85}, "mean_energy_eV": {"r²SCAN, whole hole": 538.37, "r²SCAN, half a hole": 538.62, "LAK, whole hole": 538.35}}, {"O": "atom 123", "neighbours_(and_how_many_O_each_metal_has)": "Ga at 1.82 Å (4 O), Zn at 2.01 Å (5 O), In at 2.03 Å (5 O)", "initial-state_shift_in_r²SCAN_eV": -0.04, "cross-section_in_Mb_at_every_0.5_eV_from_528_eV": {"r²SCAN, whole hole": "0.00 0.00 0.00 0.00 0.01 0.05 0.14 0.23 0.33 0.42 0.52 0.64 0.84 1.04 1.07 0.91 0.82 0.77 0.69 0.64 0.64 0.61 0.54 0.49 0.47 0.47 0.50 0.50 0.49 0.50 0.49 0.48 0.47 0.44 0.40 0.39 0.39 0.36 0.31 0.27 0.29"}, "peaks_in_eV_(and_Mb)": {"r²SCAN, whole hole": "534.8 (1.09), 542.6 (0.50)", "r²SCAN, half a hole": "535.0 (1.11), 543.3 (0.63)", "LAK, whole hole": "534.8 (1.04), 542.6 (0.49)"}, "edge_eV": {"r²SCAN, whole hole": 531.62, "r²SCAN, half a hole": 531.57, "LAK, whole hole": 531.58}, "mean_energy_eV": {"r²SCAN, whole hole": 538.64, "r²SCAN, half a hole": 538.93, "LAK, whole hole": 538.58}}, {"O": "atom 139", "neighbours_(and_how_many_O_each_metal_has)": "Ga at 1.82 Å (4 O), In at 2.06 Å (5 O), In at 2.15 Å (5 O)", "initial-state_shift_in_r²SCAN_eV": -0.02, "cross-section_in_Mb_at_every_0.5_eV_from_528_eV": {"r²SCAN, whole hole": "0.00 0.00 0.00 0.00 0.00 0.02 0.07 0.16 0.34 0.60 0.82 0.81 0.77 0.78 0.77 0.74 0.73 0.72 0.66 0.63 0.69 0.70 0.61 0.53 0.46 0.45 0.52 0.57 0.58 0.55 0.52 0.48 0.42 0.38 0.36 0.36 0.37 0.39 0.41 0.41 0.39"}, "peaks_in_eV_(and_Mb)": {"r²SCAN, whole hole": "533.2 (0.84), 538.2 (0.72), 541.8 (0.58)", "r²SCAN, half a hole": "536.0 (0.90), 538.0 (0.85), 542.3 (0.70)", "LAK, whole hole": "533.2 (0.84), 536.4 (0.70), 538.3 (0.70), 541.9 (0.56), 547.1 (0.40)"}, "edge_eV": {"r²SCAN, whole hole": 531.78, "r²SCAN, half a hole": 531.71, "LAK, whole hole": 531.74}, "mean_energy_eV": {"r²SCAN, whole hole": 538.83, "r²SCAN, half a hole": 539.07, "LAK, whole hole": 538.8}}, {"O": "atom 141", "neighbours_(and_how_many_O_each_metal_has)": "Ga at 1.89 Å (5 O), Zn at 2.08 Å (5 O), In at 2.10 Å (6 O), In at 2.26 Å (6 O)", "initial-state_shift_in_r²SCAN_eV": -0.42, "cross-section_in_Mb_at_every_0.5_eV_from_528_eV": {"r²SCAN, whole hole": "0.00 0.00 0.00 0.00 0.01 0.02 0.06 0.14 0.25 0.45 0.68 0.96 1.15 1.02 0.80 0.64 0.51 0.48 0.52 0.58 0.59 0.56 0.61 0.70 0.69 0.63 0.62 0.65 0.63 0.59 0.57 0.56 0.49 0.38 0.33 0.35 0.38 0.41 0.42 0.39 0.37"}, "peaks_in_eV_(and_Mb)": {"r²SCAN, whole hole": "534.0 (1.15), 537.8 (0.60), 539.7 (0.71), 546.8 (0.42)", "r²SCAN, half a hole": "534.0 (1.13), 537.4 (0.68), 539.3 (0.79), 541.4 (0.83), 543.2 (0.74), 546.5 (0.47)", "LAK, whole hole": "534.0 (1.14), 537.6 (0.58), 539.6 (0.68), 541.7 (0.64), 546.8 (0.41)"}, "edge_eV": {"r²SCAN, whole hole": 532.0, "r²SCAN, half a hole": 531.89, "LAK, whole hole": 531.97}, "mean_energy_eV": {"r²SCAN, whole hole": 538.98, "r²SCAN, half a hole": 539.19, "LAK, whole hole": 538.98}}], "mean_spectrum_of_those_atoms": {"cross-section_in_Mb_at_every_0.5_eV_from_528_eV": {"r²SCAN, whole hole": "0.00 0.00 0.00 0.00 0.01 0.03 0.08 0.18 0.33 0.51 0.64 0.73 0.80 0.84 0.83 0.82 0.81 0.82 0.81 0.80 0.77 0.69 0.61 0.57 0.55 0.53 0.52 0.52 0.50 0.49 0.46 0.43 0.38 0.34 0.32 0.32 0.33 0.33 0.33 0.33 0.32", "r²SCAN, half a hole": "0.00 0.00 0.00 0.01 0.02 0.06 0.12 0.22 0.35 0.50 0.60 0.68 0.76 0.83 0.88 0.87 0.89 0.92 0.94 0.97 0.94 0.86 0.79 0.75 0.70 0.68 0.67 0.65 0.64 0.61 0.58 0.54 0.46 0.41 0.40 0.39 0.39 0.38 0.37 0.36 0.37", "LAK, whole hole": "0.00 0.00 0.00 0.00 0.01 0.04 0.10 0.20 0.35 0.52 0.64 0.72 0.80 0.81 0.80 0.80 0.80 0.79 0.78 0.77 0.73 0.65 0.57 0.54 0.53 0.50 0.50 0.50 0.49 0.48 0.45 0.42 0.38 0.34 0.32 0.32 0.32 0.32 0.33 0.32 0.32"}, "peaks_in_eV_(and_Mb)": {"r²SCAN, whole hole": "534.5 (0.84)", "r²SCAN, half a hole": "537.6 (0.97)", "LAK, whole hole": "534.3 (0.82)"}, "edge_eV": {"r²SCAN, whole hole": 531.74, "r²SCAN, half a hole": 531.63, "LAK, whole hole": 531.68}, "mean_energy_eV": {"r²SCAN, whole hole": 538.58, "r²SCAN, half a hole": 538.84, "LAK, whole hole": 538.55}}, "run_times": ["r²SCAN ground state, with core levels and field gradients, in VASP (168 atoms): 431 s on 16 vCPUs (AMD EPYC).", "r²SCAN single point with a core hole, and its absorption at that density, in VASP, 8 runs (168 atoms): 1,429 to 3,211 s each on 16 vCPUs (AMD EPYC).", "r²SCAN single point with half a core hole, and its absorption at that density, in VASP, 8 runs (168 atoms): 1,917 to 3,910 s each on 16 vCPUs (AMD EPYC, Intel Xeon).", "LAK single point with a core hole, and its absorption at that density, in VASP, 8 runs (168 atoms): 1,482 to 3,452 s each on 16 vCPUs (AMD EPYC, Intel Xeon).", "LAK ground state, with core levels and field gradients, in VASP (168 atoms): 510 s on 16 vCPUs (Intel Xeon)."]}